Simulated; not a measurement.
{"formula": "BaZnGeSe4", "space_group": "Ama2", "property": "Bader charges", "method": {"name": "r²SCAN+rVV10, with Bader's analysis of the density", "program": "our DFT code", "known_error": "In our tests on over 100 crystals, our DFT code's and VASP's mean charges of an element differed by 0.01 e in the median, and by about 0.3 e at most, in perchlorates, where our DFT code's match a calculation with all the electrons."}, "notes": ["A Bader charge is not an oxidation state: in a salt it's usually smaller, and in an alloy it also counts how the atoms share the space.", "Our own script averages the atoms' charges, and gives any maximum of the density on a bond between two like atoms of a non-metal or metalloid to those atoms.", "The remaining notes are on the crystal's structure and ground state.", "The gap in r²SCAN+rVV10 is typically 20 to 30% too narrow, by our tests."], "structure": {"cell": {"a": 11.321, "b": 11.262, "c": 6.266}, "sites": [["Ba", "4a", 0, 0, 0], ["Zn", "4b", 0.25, 0.2455, 0.4927], ["Ge", "4b", 0.25, 0.2602, 0.9944], ["Se", "4b", 0.25, 0.0908, 0.7664], ["Se", "4b", 0.25, 0.4178, 0.7475], ["Se", "8c", 0.0867, 0.2548, 0.2306]], "relaxed_in": "r²SCAN+rVV10", "starting_structure": "a calculated one from the Open Quantum Materials Database"}, "values": {"mean_charges_e": {"Ba": 1.5, "Zn": 0.82, "Ge": 1.04, "Se": -0.84}, "mean_basin_volumes_Å3": {"Ba": 27.7, "Zn": 14.3, "Ge": 15.0, "Se": 34.8}}, "ground_state": {"method": "r²SCAN+rVV10", "program": "our DFT code", "energy_above_hull_meV_per_atom": 0, "magnetic_order": "none"}, "run_times": {"this_property": ["Our DFT code, r²SCAN+rVV10 single point with Bader charges (14 atoms, 108 k-points): 69 s on 4 vCPUs (AMD EPYC)."]}}